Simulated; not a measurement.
{"formula": "TiFeRh4Zn2", "space_group": "P4/mmm", "property": "relaxed structure and formation energy", "method": {"name": "r²SCAN", "program": "dft", "known_error": "On magnetic metals in our tests, it missed measured formation enthalpies by 0.08 eV per atom and volumes by 2% on average. Its competing phases and elements may have used one too. Put on one zero, their energies agreed within 0.13 meV per atom in nine of ten, but about one magnetic run in fifty ended in another state."}, "notes": ["A learned potential took the relaxation's first steps, and DFT finished it. No distortion of lower symmetry was looked for, except any that an order of spins or orbitals brings, so the crystal may be unstable against one.", "The hull is built from a list of measured and predicted phases of these elements, in the same method. Most of those were relaxed by a learned potential and then loosely by DFT, which in a few left the potential's cell as it was.", "In our tests the cohesive energies of 22 transition metals missed by 0.4 eV per atom on average, and a compound carries its elements' errors in proportion.", "The states at the Fermi level are averaged over about 0.1 eV.", "A label such as Zn1 counts that element's sites, in the structure's order.", "Our list of phases has no other structure of this formula, so none was compared.", "r²SCAN puts the magnetic metals Cr, Fe and Co too low in energy beside many of their compounds, so one that has been made can seem unstable, most of all where that element is among its competing phases. In our tests, the formation energies of CoSb, Co₂P, Zr₂Co, HfCo₂, FeGe, FeSi and Cr₃Si lay about 0.1 to 0.2 eV per atom above measured ones, but those of Pt's alloys with Cr or Fe (CrPt₃, FePt, FePt₃ and Fe₃Pt) lay about as far below.", "r²SCAN can give a metal moments that are too large, or that the real one lacks, and can choose the wrong order."], "values": {"formation_energy_eV_per_atom": -0.633, "energy_above_hull_meV_per_atom": 0, "cohesive_energy_eV_per_atom": 4.89, "band_gap_eV": 0.0, "states_at_fermi_level_per_eV_per_atom": 0.18, "unenhanced_sommerfeld_coefficient_mJ_per_K2_per_mol_of_atoms": 0.41, "density_g_per_cm3": 9.91, "volume_Å3_per_atom": 13.53, "magnetic_order": "ferromagnetic", "kind_of_order_is_decided_in_this_method": true, "net_moment_μB_per_formula_unit": 4.35, "dimensions_of_bonding": 3, "is_polar": false, "nearest_neighbours_Å": {"Fe–Rh": 2.59, "Rh–Zn": 2.59, "Ti–Rh": 2.61}, "neighbours": {"Ti": "8 Rh at 2.61 Å and 6 Zn (4 at 3.00 and 2 at 3.01 Å)", "Fe": "8 Rh at 2.59 Å and 6 Zn (4 at 3.00 and 2 at 3.01 Å)", "Rh": "2 Fe at 2.59 Å, 4 Zn (2 at 2.59 and 2 at 2.61 Å), 2 Ti at 2.61 Å and 6 Rh (1 at 2.97, 4 at 3.00 and 1 at 3.04 Å)", "Zn1": "8 Rh at 2.59 Å, 4 Fe at 3.00 Å and 2 Ti at 3.01 Å", "Zn2": "8 Rh at 2.61 Å, 4 Ti at 3.00 Å and 2 Fe at 3.01 Å"}, "lowest_mixture_of_other_formulas": [{"formula": "TiRh3Zn2", "space_group": "Cmmm", "share_of_atoms": 0.5, "formation_energy_eV_per_atom": -0.743, "structure_is_from": "Alexandria"}, {"formula": "Fe3Rh4Zn", "space_group": "R-3m", "share_of_atoms": 0.333, "formation_energy_eV_per_atom": -0.339, "structure_is_by_analogy": true}, {"formula": "TiRh2Zn", "space_group": "Fm-3m", "share_of_atoms": 0.167, "formation_energy_eV_per_atom": -0.856, "structure_is_from": "the Materials Project"}], "energy_above_that_mixture_meV_per_atom": -6}, "structure": {"cell": {"a": 4.243, "c": 6.012}, "sites": [["Ti", "1a", 0, 0, 0], ["Fe", "1d", 0.5, 0.5, 0.5], ["Rh", "4i", 0, 0.5, 0.253], ["Zn", "1b", 0, 0, 0.5], ["Zn", "1c", 0.5, 0.5, 0]], "relaxed_in": "r²SCAN", "before_relaxation": {"source": "a calculated one from the Open Quantum Materials Database", "space_group": "P4/mmm", "cell": {"a": 4.276, "c": 6.052}, "sites": [["Ti", "1a", 0, 0, 0], ["Fe", "1d", 0.5, 0.5, 0.5], ["Rh", "4i", 0, 0.5, 0.2525], ["Zn", "1b", 0, 0, 0.5], ["Zn", "1c", 0.5, 0.5, 0]]}}, "notes_on_the_results": {"notes": ["The formation energy is relative to ω-Ti (lower in r²SCAN than its usual form), ferromagnetic bcc Fe, fcc Rh and hcp Zn.", "Its electrons could fill whole bands, but these overlap the next by at least 1.53 eV."]}, "run_times": {"relaxation_and_ground_state": ["The learned potential PET-OMat, first guess at the structure, which DFT may not use (8 atoms): 10 s on 4 vCPUs (AMD EPYC).", "r²SCAN single point, 10 runs: from 10 s (8 atoms, 96 k-points, spin-polarised) to 29 s (8 atoms, 810 k-points, spin-polarised) on 4 vCPUs (AMD EPYC), summing to 3.2 min.", "r²SCAN single point, 4 runs (spin-polarised): from 13 s (16 atoms, 250 k-points, light settings) to 28 s (32 atoms, 98 k-points, light settings) on 16 vCPUs (AMD EPYC), summing to 73 s.", "r²SCAN relaxation, 3 runs (spin-polarised, 4 steps): from 9 s (8 atoms, 360 k-points) to 24 s (16 atoms, 392 k-points) on 16 vCPUs (AMD EPYC), summing to 46 s.", "r²SCAN single point (8 atoms, 392 k-points, spin-polarised, light settings): 30 s on 4 vCPUs (AMD EPYC).", "r²SCAN single point with band energies (8 atoms, 810 k-points, bands at 207 k-points, spin-polarised): 13 s on 16 vCPUs (AMD EPYC).", "Together these used 51 vCPU-minutes."]}}